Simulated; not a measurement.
{"formula": "AgPb2HCl6", "space_group": "P2_1/c", "property": "relaxed structure and formation energy", "method": {"name": "r²SCAN+rVV10", "program": "dft"}, "notes": ["The values with spin–orbit coupling rest on a further run, with no atom moved. All the others leave it out. In our tests on four compounds of Pb, formation energies lay 0.12 eV per atom below measured enthalpies on average without the coupling, and 0.03 below with it.", "The hull is built from a list of measured and predicted phases of these elements, in the same method. Most of those were relaxed by a learned potential and then loosely by DFT, which in a few left the potential's cell as it was.", "In our tests the cohesive energies of 22 transition metals missed by 0.4 eV per atom on average, and a compound carries its elements' errors in proportion.", "Without spin–orbit coupling, which lowers free atoms of Tl, Pb, Bi and Po, the cohesive energy is too high.", "A label such as Cl1 counts that element's sites, in the structure's order.", "The formation energy is relative to fcc Ag, fcc Pb, H₂ molecules and Cl₂ molecules.", "Our list of phases has no other structure of this formula, so none was compared.", "r²SCAN+rVV10 puts Cu's and Ag's filled d levels too high, so such a compound's gap is typically 1 to 2 eV too narrow, and can close.", "With spin–orbit coupling a gap in r²SCAN+rVV10 is usually too narrow, so it needn't be nearer the real one than the gap without."], "caution": "Some of these results are doubtful; see the notes after them.", "values": {"formation_energy_eV_per_atom": -1.096, "energy_above_hull_meV_per_atom": 43, "cohesive_energy_eV_per_atom": 3.05, "band_gap_eV": 3.46, "gap_is_direct": false, "least_direct_gap_eV": 3.5, "density_g_per_cm3": 5.36, "volume_Å3_per_atom": 22.78, "magnetic_order": "none", "formation_energy_with_spin_orbit_eV_per_atom": -1.031, "band_gap_with_spin_orbit_eV": 2.81, "least_direct_gap_with_spin_orbit_eV": 2.83, "dimensions_of_bonding": 3, "is_polar": false, "nearest_neighbours_Å": {"H–Cl": 1.55, "Ag–Cl": 2.62, "Pb–Cl": 2.81}, "neighbours": {"Ag": "6 Cl (2 at 2.62, 2 at 2.83 and 2 at 3.10 Å)", "Pb": "8 Cl at 2.81 to 3.30 Å [1 more Cl at 3.45 Å]", "H": "2 Cl at 1.55 Å (180° apart)", "Cl1": "1 Ag at 2.62 Å and 3 Pb (1 at 2.89, 1 at 2.96 and 1 at 3.30 Å)", "Cl2": "3 Pb (1 at 2.81, 1 at 3.02 and 1 at 3.03 Å) and 1 Ag at 2.83 Å", "Cl3": "1 H at 1.55 Å, 1 Ag at 3.10 Å and 2 Pb at 3.14 and 3.21 Å"}, "lowest_mixture_of_other_formulas": [{"formula": "PbCl2", "space_group": "Pnma", "share_of_atoms": 0.6, "formation_energy_eV_per_atom": -1.464, "structure_is_from": "the Materials Project"}, {"formula": "AgCl", "space_group": "Fm-3m", "share_of_atoms": 0.2, "formation_energy_eV_per_atom": -0.673, "structure_is_from": "the Materials Project"}, {"formula": "HCl", "space_group": "Cmc2_1", "share_of_atoms": 0.2, "formation_energy_eV_per_atom": -0.632, "structure_is_from": "the Materials Project"}], "energy_above_that_mixture_meV_per_atom": 43}, "structure": {"cell": {"a": 7.58, "b": 4.569, "c": 14.528, "beta": 115.1}, "sites": [["Ag", "2a", 0, 0, 0], ["Pb", "4e", 0.2975, 0.1724, 0.8089], ["H", "2d", 0.5, 0, 0.5], ["Cl", "4e", 0.0764, 0.7769, 0.3632], ["Cl", "4e", 0.2987, 0.7016, 0.685], ["Cl", "4e", 0.4019, 0.2217, 0.5447]], "relaxed_in": "r²SCAN+rVV10", "before_relaxation": {"source": "a calculated one from the Alexandria database", "space_group": "P2_1/c", "cell": {"a": 7.602, "b": 6.044, "c": 14.215, "beta": 119.4}, "sites": [["Ag", "2a", 0, 0, 0], ["Pb", "4e", 0.305, 0.0008, 0.8084], ["H", "2d", 0.5, 0, 0.5], ["Cl", "4e", 0.0241, 0.7417, 0.3502], ["Cl", "4e", 0.3193, 0.7058, 0.6609], ["Cl", "4e", 0.3885, 0.2114, 0.5077]]}}, "notes_on_the_results": {"notes": ["DFT reaches this structure both by itself and after a learned potential has taken the relaxation's first steps. No distortion of lower symmetry was looked for, except any that an order of spins or orbitals brings, so the crystal may be unstable against one.", "The crystal's relaxation moved far from the starting structure.", "Through its 6 Cl, Ag shares edges with 6 Pb, and corners with 4 Pb. Through its 8 Cl, Pb shares edges with 3 Ag and 7 Pb, and corners with 2 Ag.", "No moments survive from a start with parallel spins.", "The band gap is indirect, from a point near k = (0.26, 0, −0.3) to a point near k = (0.41, 0, −0.5). At their nearest, the two edges' k-points lie 0.13 Å⁻¹ apart. The least direct gap lies at a point near k = (0.37, 0, −0.45). Here k is in the reciprocal axes of the conventional cell."], "on_the_method": {"known_error": "On compounds with a large volume per atom in our tests, it missed measured formation enthalpies by 0.06 eV per atom and volumes by 1.7% on average. Its competing phases and elements may have used any of our builds. Put on one zero, their energies agreed within 0.13 meV per atom in nine of ten, but about one magnetic run in fifty ended in another state."}}, "run_times": {"relaxation_and_ground_state": ["The learned potential PET-MAD, first guess at the structure, which DFT may not use (20 atoms): 19 s on 4 vCPUs (AMD EPYC).", "r²SCAN+rVV10 single point, 2 runs (20 atoms, spin-polarised): 12 s (18 k-points) and 28 s (24 k-points) on 16 vCPUs (Intel Xeon).", "r²SCAN+rVV10 single point (20 atoms, 12 k-points): 7 s on 4 vCPUs (Intel Xeon).", "r²SCAN+rVV10 relaxation, 4 runs (20 atoms): from 8 s (12 k-points, 4 steps) to 18 s (12 k-points, 10 steps) on 16 vCPUs (Intel Xeon), summing to 50 s.", "r²SCAN+rVV10 single point with band energies, 3 runs (20 atoms, 24 k-points): from 11 s (bands at 33 k-points) to 17 s (bands at 57 k-points) on 16 vCPUs (Intel Xeon), summing to 42 s.", "r²SCAN+rVV10+SOC single point with band energies, 2 runs (20 atoms, 12 k-points): 11 s (bands at 15 k-points) and 18 s (with a search for the band edges over many further k-points) on 16 vCPUs (Intel Xeon).", "Together these used 45 vCPU-minutes."]}}